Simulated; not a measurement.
{"formula": "LaCu4Al6", "space_group": "P-6m2", "property": "Bader charges", "method": {"name": "r²SCAN, with Bader's analysis of the density", "program": "our DFT code", "known_error": "In our tests on over 100 crystals, our DFT code's and VASP's mean charges of an element differed by 0.01 e in the median, and by about 0.3 e at most, in perchlorates, where our DFT code's match a calculation with all the electrons."}, "notes": ["Sites are numbered by element in the order of the structure's list, and are given only where an element's atoms differ by 0.05 e or more.", "A Bader charge is not an oxidation state: in a salt it's usually smaller, and in an alloy it also counts how the atoms share the space.", "Our own script averages the atoms' charges, and gives any maximum of the density on a bond between two like atoms of a non-metal or metalloid to those atoms.", "Electrons between the atoms, as in an electride, count as an atom's unless the density has a maximum there."], "structure": {"cell": {"a": 7.043, "c": 4.05}, "sites": [["La", "1a", 0, 0, 0], ["Cu", "1c", "1/3", "2/3", 0], ["Cu", "3k", 0.7899, 0.2101, 0.5], ["Al", "3j", 0.5348, 0.4652, 0], ["Al", "3k", 0.2032, 0.7968, 0.5]], "relaxed_in": "r²SCAN", "starting_structure": "a calculated one from the Alexandria database"}, "values": {"mean_charges_e": {"La": 1.36, "Cu": -2.09, "Al": 1.17}, "charges_of_unlike_sites_e": {"Cu1": -3.22, "Cu2": -1.72, "Al1": 1.25, "Al2": 1.09}, "mean_basin_volumes_Å3": {"La": 22.0, "Cu": 22.2, "Al": 10.6}}, "ground_state": {"method": "r²SCAN", "program": "our DFT code", "energy_above_hull_meV_per_atom": 13, "magnetic_order": "none"}, "run_times": {"this_property": ["Our DFT code, r²SCAN single point with Bader charges (11 atoms, 588 k-points): 37 s on 4 vCPUs (AMD EPYC)."]}}